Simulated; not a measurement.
{"formula": "BaCaBi4O8", "space_group": "R3m", "property": "phonon spectrum", "method": {"name": "harmonic phonons by finite displacements in r²SCAN", "program": "Our DFT code for the forces and phonopy 4.13 for the interpolation, with our own scripts for the force constants and sums", "known_error": "In our tests of r²SCAN, 11 of 136 crystals with a measured structure had an imaginary mode, and in 7 crystals whose lowest mode was at 20i to 73i cm⁻¹, VASP's lay within 9 cm⁻¹ of it."}, "notes": ["The force constants are from frozen waves at 4 distinct wavevectors, on a superlattice that is at least 14 Å across.", "The LO–TO splitting is from Born charges and ε∞ found by perturbation theory in our DFT code with r²SCAN.", "The optical frequencies at Γ are without the shift of the longitudinal modes.", "The zone's boundary is listed only where a wave doubles the cell.", "The dispersion's lines are in the reciprocal axes of the conventional cell, and run from Γ up to the wave that doubles the primitive cell. A point with * is interpolated, which is least sure for the lowest branches, and can make a real mode imaginary. At ζ = 0 the longitudinal modes have their shift for that direction.", "A negative frequency is an imaginary one.", "Wavevectors q are in the reciprocal axes of the conventional cell.", "The vibrations are calculated without spin–orbit coupling, which can shift them with such heavy atoms.", "The remaining notes are on the crystal's structure and ground state.", "The gap in r²SCAN is typically 20 to 30% too narrow, by our tests.", "With spin–orbit coupling a gap in r²SCAN is usually too narrow, so it needn't be nearer the real one than the gap without."], "caution": "Some of these results are doubtful; see the notes after them.", "structure": {"cell": {"a": 7.097, "c": 17.643}, "sites": [["Ba", "3a", 0, 0, 0], ["Ca", "3a", 0, 0, 0.3725], ["Bi", "3a", 0, 0, 0.7525], ["Bi", "9b", 0.1649, 0.8351, 0.2084], ["O", "3a", 0, 0, 0.1453], ["O", "3a", 0, 0, 0.6288], ["O", "9b", 0.1555, 0.8445, 0.4518], ["O", "9b", 0.191, 0.809, 0.9438]], "relaxed_in": "r²SCAN", "starting_structure": "a calculated one from the Alexandria database"}, "values": {"has_imaginary_modes": true, "most_imaginary_frequency_cm-1": -171, "most_imaginary_at": "q = (0, 1/2, 1)", "highest_frequency_cm-1": 536, "optical_frequencies_at_gamma_cm-1": [-135, -135, -120, -84, -84, 58, 68, 68, 76, 76, 76, 87, 87, 104, 142, 142, 169, 186, 186, 212, 226, 226, 255, 255, 260, 310, 310, 315, 315, 315, 330, 370, 380, 380, 385, 439, 439, 457, 524], "highest_longitudinal_frequency_at_gamma_cm-1": 536, "frequencies_at_zone_boundary_cm-1": {"q = (0, 1/2, 1)": [-171, -132, -114, 5, 24, 44, 45, 72, 78, 82, 83, 89, 91, 99, 116, 119, 140, 142, 146, 156, 161, 172, 202, 209, 238, 244, 256, 273, 281, 300, 310, 316, 335, 339, 375, 382, 396, 441, 449, 464, 496, 514], "q = (1/2, 0, 1/2)": [-165, -107, -56, -18, -11, 44, 45, 62, 68, 73, 84, 85, 93, 98, 104, 108, 121, 131, 132, 142, 151, 182, 209, 219, 223, 236, 253, 260, 269, 297, 314, 333, 338, 370, 375, 381, 402, 440, 440, 465, 503, 516], "q = (0, 0, 3/2)": [-148, -143, -143, -35, -35, 50, 50, 55, 59, 62, 62, 76, 76, 101, 108, 110, 110, 155, 155, 156, 156, 170, 205, 205, 219, 262, 262, 277, 303, 303, 314, 314, 322, 343, 387, 387, 392, 439, 439, 454, 493, 532]}, "dispersion_cm-1": {"(ζ, 0, 0)": {"ζ = 0": [-135, -122, -120, -84, 0, 0, 0, 30, 58, 68, 71, 76, 76, 78, 87, 99, 104, 142, 142, 169, 186, 210, 212, 226, 233, 255, 255, 260, 310, 315, 315, 315, 330, 360, 370, 380, 385, 425, 439, 457, 515, 524], "ζ = 3/4*": [-160, -128, -111, -26, 17, 49, 49, 57, 66, 72, 78, 80, 91, 98, 100, 110, 116, 135, 145, 153, 164, 182, 203, 217, 222, 249, 261, 268, 288, 299, 315, 323, 330, 348, 375, 384, 392, 440, 444, 463, 497, 523], "ζ = 3/2": [-171, -132, -114, 5, 24, 44, 45, 72, 78, 82, 83, 89, 91, 99, 116, 119, 140, 142, 146, 156, 161, 172, 202, 209, 238, 244, 256, 273, 281, 300, 310, 316, 335, 339, 375, 382, 396, 441, 449, 464, 496, 514]}, "(ζ, ζ, 0)": {"ζ = 0": [-135, -122, -120, -84, 0, 0, 0, 30, 58, 68, 71, 76, 76, 78, 87, 99, 104, 142, 142, 169, 186, 210, 212, 226, 233, 255, 255, 260, 310, 315, 315, 315, 330, 360, 370, 380, 385, 425, 439, 457, 515, 524], "ζ = 1/3*": [-159, -117, -71, -32, 43, 52, 54, 63, 73, 78, 81, 87, 97, 106, 109, 119, 125, 132, 143, 152, 158, 179, 196, 214, 221, 236, 257, 260, 265, 300, 313, 325, 342, 358, 375, 382, 398, 438, 448, 468, 496, 514], "ζ = 1/2": [-171, -132, -114, 5, 24, 44, 45, 72, 78, 82, 83, 89, 91, 99, 116, 119, 140, 142, 146, 156, 161, 172, 202, 209, 238, 244, 256, 273, 281, 300, 310, 316, 335, 339, 375, 382, 396, 441, 449, 464, 496, 514]}, "(0, 0, ζ)": {"ζ = 0": [-135, -135, -120, -84, -84, 0, 0, 0, 58, 68, 68, 76, 76, 78, 87, 87, 108, 142, 142, 170, 186, 186, 226, 226, 231, 255, 255, 268, 310, 310, 315, 315, 315, 363, 380, 380, 384, 439, 439, 456, 490, 536], "ζ = 3/4*": [-138, -138, -135, -64, -64, 31, 31, 48, 56, 68, 68, 78, 78, 83, 92, 92, 112, 148, 148, 168, 172, 172, 215, 215, 228, 259, 259, 269, 306, 306, 315, 315, 319, 356, 384, 384, 388, 439, 439, 453, 492, 533], "ζ = 3/2": [-148, -143, -143, -35, -35, 50, 50, 55, 59, 62, 62, 76, 76, 101, 108, 110, 110, 155, 155, 156, 156, 170, 205, 205, 219, 262, 262, 277, 303, 303, 314, 314, 322, 343, 387, 387, 392, 439, 439, 454, 493, 532]}}, "density_of_states": {"bin_width_cm-1": 40, "percent_of_modes": [3, 13, 14, 9, 4, 8, 8, 6, 6, 8, 2, 5, 4, 1], "percent_imaginary": 9.6}, "mean_frequency_cm-1": null, "zero_point_energy_meV_per_atom": null, "vibrational_entropy_J_per_K_mol_atoms": null, "isochoric_heat_capacity_J_per_K_mol_atoms": null}, "ground_state": {"method": "r²SCAN", "program": "our DFT code", "energy_above_hull_meV_per_atom": 129, "magnetic_order": "none"}, "notes_on_the_results": {"notes": ["There are imaginary modes at 4 of the 4 wavevectors that were calculated. The lowest calculated mode is 171i cm⁻¹ at q = (0, 1/2, 1). It has 98% of its kinetic energy on O, and moves the atoms mostly perpendicular to c. O moves furthest. So the crystal would distort at 0 K, unless zero-point motion prevents it. Heat can make such a structure stable, which harmonic phonons can't show.", "The sums over the modes don't count as values, since they need every mode to be real. With every imaginary mode, which is 9.6% of all, taken as a real one of the same size, the sums over the zone give a mean frequency of 215 cm⁻¹, a zero-point energy of 40.0 meV per atom, and at 298 K an entropy of 32.4 and a heat capacity of 22.2 J/(K·mol of atoms). The lowest gap in the spectrum runs from 402 to 425 cm⁻¹."]}, "run_times": {"this_property": ["Our DFT code, r²SCAN single point (14 atoms, 128 k-points): 26 s on 4 vCPUs (Intel Xeon).", "Our DFT code, r²SCAN single point, 83 runs: from 7 s (14 atoms, 128 k-points) to 60 s (28 atoms, 64 k-points) on 16 vCPUs, summing to 33 min.", "Our DFT code, r²SCAN DFPT permittivity and Born charges with their ground state (14 atoms, 4×4×4 k-mesh, further k-points of its own for the field's response): 16 s on 16 vCPUs (Intel Xeon).", "phonopy, phonon spectrum and thermal properties from given force constants (14 atoms): 8 s on 4 vCPUs (Intel Xeon).", "phonopy, phonon density of states from given force constants (14 atoms): 4 s on 4 vCPUs (Intel Xeon).", "phonopy, phonon dispersion from given force constants (14 atoms): 2 s on 4 vCPUs (Intel Xeon).", "Together these used 9.0 vCPU-hours."]}}